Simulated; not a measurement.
{"formula": "BaNi3Ge2", "space_group": "P6_3/mmc", "property": "electric field gradients and quadrupole couplings", "method": {"name": "r²SCAN", "program": "our DFT code", "known_error": "In our tests on 74 crystals, 83 quadrupole couplings of various elements lay typically 10% from the measured ones, and within 25% four times in five, though small ones can be far off."}, "notes": ["The gradients are for atoms at rest. Vzz is the tensor's principal value of largest size. A coupling is the size of eQVzz/h, for the isotope's tabulated quadrupole moment Q (Stone, IAEA, INDC(NDS)-0833, 2021). A site's number counts its element's sites in the structure's order."], "caution": "Some of these results are doubtful; see the notes after them.", "values": {"sites": {"Ba": {"Vzz_1e21_V_per_m2": -13.7, "asymmetry": 0.0, "Vzz_axis": "along c", "isotope": "137Ba", "quadrupole_coupling_size_MHz": 78.4, "highest_NQR_line_MHz": 39.2}, "Ni1": {"Vzz_1e21_V_per_m2": null}, "Ni2": {"Vzz_1e21_V_per_m2": 0.91, "asymmetry": 0.0, "isotope": "61Ni", "quadrupole_coupling_size_MHz": 3.58, "highest_NQR_line_MHz": 1.79}, "Ge": {"Vzz_1e21_V_per_m2": null}}}, "structure": {"cell": {"a": 4.036, "c": 15.078}, "sites": [["Ba", "2b", 0, 0, 0.25], ["Ni", "2a", 0, 0, 0], ["Ni", "4f", "1/3", "2/3", 0.0649], ["Ge", "4f", "1/3", "2/3", 0.5908]], "relaxed_in": "r²SCAN", "starting_structure": "a calculated one from the Alexandria database"}, "ground_state": {"method": "r²SCAN", "program": "our DFT code", "energy_above_hull_meV_per_atom": 22, "magnetic_order": "none"}, "notes_on_the_results": {"notes": ["In 10²¹ V/m², Vzz comes out as +0.66 (asymmetry 0.00) at Ni1 and +0.32 (asymmetry 0.00) at Ge. That isn't given as a value, since it changes much with the k-points.", "The gradient at Ni2 is less sure than the known error says. In our repeats of gradients over 0.3 × 10²¹ V/m² that passed our other checks, our DFT code's and VASP's sizes differed by over a quarter at 17 of 48 sites of Ni and 12 of 44 of Ir, against 4% of all others.", "At Ni2, a coarser mesh of k-points may change the gradient by up to a quarter, or by 0.04 × 10²¹ V/m² where it is small."]}, "run_times": {"this_property": ["Our DFT code, r²SCAN single point with electric field gradients (12 atoms, 1,280 k-points): 13 s on 16 vCPUs (AMD EPYC).", "Our DFT code, r²SCAN single point with electric field gradients (12 atoms, 576 k-points): 30 s on 4 vCPUs (AMD EPYC).", "Together these used 5.5 vCPU-minutes."]}}